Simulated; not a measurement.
{"formula": "Sr3InSn3", "space_group": "C2/m", "property": "band gap", "method": {"name": "HSE06, without phonons or spin–orbit coupling, but for the values that name the coupling", "program": "dft", "known_error": "In our tests HSE06 closed several narrow gaps, of up to 0.3 eV, and an optical one of 0.75 eV. A zero can also be false where the real crystal has a lower symmetry."}, "values": {"band_gap_eV": 0.0, "band_gap_with_spin_orbit_eV": 0.0}, "structure": {"cell": {"a": 12.302, "b": 5.022, "c": 15.806, "beta": 108.54}, "sites": [["Sr", "4i", 0.017, 0, 0.3798], ["Sr", "4i", 0.1052, 0, 0.9241], ["Sr", "4i", 0.2269, 0, 0.2255], ["In", "4i", 0.2833, 0, 0.6081], ["Sn", "4i", 0.3562, 0, 0.4461], ["Sn", "4i", 0.392, 0, 0.9243], ["Sn", "4i", 0.4883, 0, 0.774]], "relaxed_in": "r²SCAN", "starting_structure": "a calculated one from the Alexandria database"}, "ground_state": {"method": "r²SCAN", "program": "dft", "energy_above_hull_meV_per_atom": 30, "band_gap_eV": 0.0, "band_gap_with_spin_orbit_eV": 0.0, "magnetic_order": "none"}, "notes_on_the_results": {"notes": ["The valence and conduction bands overlap, by at least 0.34 eV.", "When HSE06 is made self-consistent with spin–orbit coupling, any gap is still under 0.05 eV."]}, "run_times": {"this_property": ["HSE06 single point with band energies (14 atoms, 54 k-points, bands at 8 k-points): 32 s on 32 vCPUs (AMD EPYC).", "HSE06+SOC single point with band energies (14 atoms, 54 k-points, bands at 2 k-points): 6.9 min on 16 vCPUs (AMD EPYC).", "Together these used 2.1 vCPU-hours."]}}